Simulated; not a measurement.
{"formula": "ZrIrSi", "space_group": "Pnma", "property": "electric field gradients and quadrupole couplings", "method": {"name": "r²SCAN", "program": "dft", "known_error": "These runs use's own PAW data, which differ from the ground state's."}, "notes": ["The gradients are for atoms at rest. Vzz is the tensor's principal value of largest size. A coupling is the size of eQVzz/h, for the isotope's tabulated quadrupole moment Q (Stone, IAEA, INDC(NDS)-0833, 2021).", "Spin–orbit coupling is left out, which can move the gradients at and beside Ir. In our tests it moved some heavy elements' by next to nothing, and Bi's in Bi₂Se₃ by over half."], "caution": "Some of these results are doubtful; see the notes after them.", "structure": {"cell": {"a": 6.569, "b": 3.961, "c": 7.395}, "sites": [["Zr", "4c", 0.0172, 0.25, 0.1825], ["Ir", "4c", 0.1509, 0.25, 0.5662], ["Si", "4c", 0.2794, 0.25, 0.8827]], "relaxed_in": "r²SCAN", "starting_structure": "a calculated one from the Materials Project"}, "values": {"sites": {"Zr": {"Vzz_1e21_V_per_m2": -4.01, "asymmetry": 0.13, "isotope": "91Zr", "quadrupole_coupling_size_MHz": 17.0, "highest_NQR_line_MHz": 5.1}, "Ir": {"Vzz_1e21_V_per_m2": -10.1, "asymmetry": 0.66, "Vzz_axis": "at 54° to its shortest bond (to Si)", "isotope": "191Ir", "quadrupole_coupling_size_MHz": 199, "highest_NQR_line_MHz": 107}, "Si": {"Vzz_1e21_V_per_m2": 0.62, "asymmetry": 0.31}}}, "ground_state": {"method": "r²SCAN", "program": "dft", "energy_above_hull_meV_per_atom": 0, "magnetic_order": "none"}, "notes_on_the_results": {"notes": ["By Löwdin's projections in the DFT code, Ir's d orbitals hold 8.03 electrons, and dxy + dx²−y² − (dxz + dyz)/2 − dz² is +0.03, with z along the axis of Vzz. These counts move charge from anions to cations, so they compare only between sites with like neighbours, and to about 0.03 electron. A positive imbalance makes Vzz more positive, but uneven p orbitals, which aren't counted, often outweigh it.", "The gradient at Ir is less sure than the known error says.", "At Zr and Si, a coarser mesh of k-points may change the gradient by up to a quarter, or by 0.04 × 10²¹ V/m² where it is small."]}, "run_times": {"this_property": ["r²SCAN single point with electric field gradients (12 atoms, 924 k-points): 2.6 min on 4 vCPUs (Intel Xeon).", "r²SCAN single point with electric field gradients on a coarser k-mesh as a check (12 atoms, 450 k-points): 25 s on 4 vCPUs (Intel Xeon).", "r²SCAN single point (12 atoms, 450 k-points): 50 s on 4 vCPUs (AMD EPYC).", "Together these used 16 vCPU-minutes."]}}